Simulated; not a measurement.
{"formula": "LiSnRuO4", "space_group": "Imma", "property": "Bader charges", "method": {"name": "r²SCAN, with Bader's analysis of the density", "program": "our DFT code", "known_error": "In our tests on over 100 crystals, our DFT code's and VASP's mean charges of an element differed by 0.01 e in the median, and by about 0.3 e at most, in perchlorates, where our DFT code's match a calculation with all the electrons."}, "notes": ["Sites are numbered by element in the order of the structure's list, and are given only where an element's atoms differ by 0.05 e or more.", "A Bader charge is not an oxidation state: in a salt it's usually smaller, and in an alloy it also counts how the atoms share the space.", "Our own script averages the atoms' charges, and gives any maximum of the density on a bond between two like atoms of a non-metal or metalloid to those atoms.", "Electrons between the atoms, as in an electride, count as an atom's unless the density has a maximum there.", "The values leave out spin–orbit coupling.", "The remaining notes are on the crystal's structure and ground state.", "Without a U, r²SCAN can turn an insulating oxide or halide with moments into a metal.", "r²SCAN can give a metal moments that are too large, or that the real one lacks, and can choose the wrong order."], "caution": "The crystal's structure or ground state is in some doubt; see the notes after the results.", "values": {"mean_charges_e": {"Li": 0.91, "Sn": 2.48, "Ru": 1.45, "O": -1.21}, "charges_of_unlike_sites_e": {"O1": -1.17, "O2": -1.25}, "mean_basin_volumes_Å3": {"Li": 3.4, "Sn": 10.2, "Ru": 11.8, "O": 13.6}}, "structure": {"cell": {"a": 5.581, "b": 6.332, "c": 9.016}, "sites": [["Li", "4e", 0, 0.25, 0.6315], ["Sn", "4a", 0, 0, 0], ["Ru", "4c", 0.25, 0.25, 0.25], ["O", "8h", 0, 0.0103, 0.2289], ["O", "8i", 0.2426, 0.25, 0.018]], "relaxed_in": "r²SCAN", "starting_structure": "a calculated one from the Alexandria database"}, "ground_state": {"method": "r²SCAN", "program": "our DFT code", "energy_above_hull_meV_per_atom": 71, "magnetic_order": "ferromagnetic", "kind_of_order_is_decided_in_this_method": false}, "notes_on_the_results": {"notes": ["The remaining notes are on the crystal's structure and ground state.", "The magnetic order is undecided, since the lowest states are too close to rank with confidence."]}, "run_times": {"this_property": ["Our DFT code, r²SCAN single point with Bader charges (14 atoms, 576 k-points, spin-polarised): 43 s on 16 vCPUs (Intel Xeon)."]}}